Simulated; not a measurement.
{"subject": "A step of wet etching: the Si–N bond of Si(OH)₃–N(SiH₃)₂, attacked in water by water, helped by NH₄⁺, with 3 further water molecules", "context": "The cluster is a free molecule that stands for one site of silicon nitride, with no lattice to hold it. The etchant is met in ammonium salts. Clusters and etchants are crossed systematically, so this needn't be a workable etch, and one step's rate isn't a film's etch rate.", "cluster_smiles": "O[Si:1](O)(O)[N:2]([SiH3])[SiH3]", "etchant_smiles": "[OH2:3].[NH4+]", "numbered_atoms": "1 is the centre, 2 leaves it, and 3 or an atom like it attacks. Protons on N, O, S and halogens are free to move, so the names are of the starting forms.", "total_charge": 1, "method": {"search": "A learned potential (OrbMol-v2), with a correction for the solvent that we fitted to DFT, searched at random for the complexes, intermediates and saddles, with protons passing directly or by way of the other molecules. It kept only paths on which the named etchant breaks the named bond, though a water may bind the centre too, and which leave the cluster's other bonds whole. So an attack by another of the molecules, on another bond or on a capping group may be faster. Most of that search ran on a quicker network that we taught to copy the potential, which then refined the lowest. All structures are closed shells, so no path by way of radicals, or of the solid's own electrons and holes, was searched.", "structures_and_vibrations": "B3LYP-D4 in PySCF, in a C-PCM continuum of water with SMD's radii (but at least 2 Å for metals), then converged the lowest candidates, followed each saddle downhill to both its ends by relaxations in short steps, and gave the vibrations, by differences of its forces. Its basis is def2-SVP on H to F, and def2-TZVP on heavier atoms without the main groups' f functions, with diffuse functions on N, chalcogens and halogens. Every structure, vibration and energy here is from DFT or beyond. ", "energies": "Final energies are single points by PySCF, in the def2-TZVPD basis with density fitting, in SMD's continuum of water at 25 °C, with SMD18's radii for Br and I and at least 2 Å for each metal. Elements past Kr have def2's scalar-relativistic core potentials, and there is no other relativity, no spin–orbit coupling and no counterpoise correction. The second continuum is C-PCM, with 1.2 times the van der Waals radii (1.32 Å for H, and at least 2.4 Å for metals) and no surface tensions. The values in a vacuum are on the same structures. There most ions with two or more negative charges don't bind their last electrons, which only the basis holds in. CCSD(T) is a composite estimate of its basis limit in a vacuum, with ωB97M-V's solvation energy added: Hartree–Fock in quadruple zeta, MP2's correlation extrapolated from triple and quadruple zeta (both by PySCF), and Psi4's DLPNO-CCSD(T) less its local MP2 in triple zeta, with its normal cut-offs, but for a tight one on pairs and looser ones on triples. The bases are jun-cc-pV(n+d)Z for H, B to F and Al to Cl, cc-pwCVnZ for the d block, and aug-cc-pwCVnZ less its highest diffuse shell for the heavier p block, with core potentials from Cu on. The d block's outer cores and the heavier p block's d shells are correlated, and other cores are frozen. On 14 small reactions of ours, the local approximation was 0.014 eV (0.6% of their mean size) from canonical CCSD(T) on average, and at most 0.04 eV (3%), and bound every complex a little too weakly.", "charges_and_bond_orders": "Charges, Wiberg's bond orders (both in intrinsic atomic orbitals) and frontier levels are ωB97M-V's in SMD. Atoms are numbered by their lines in that point's own structure, and angles are in degrees.", "free_energies": "A free energy adds to each method's energy the zero-point and thermal terms of a rigid rotor and harmonic oscillator, with Grimme's free-rotor entropy for soft modes, at 1 mol/L. Each state is the lowest arrangement that was found for it, with no symmetry number or entropy of conformers, so values are for one bond. Changes of conformer and of hydrogen bonds, the moves of protons away from an intermediate's centre or within the reactants' and products' complexes, and a metal's uptake of water are all taken to be fast.", "barriers_and_rates": "The barrier is the largest rise in free energy along the path, from the separate reactants, their complex, or any intermediate that is reached before that rise's top. B3LYP-D4, with estimated thermal terms, judges which minima off the path are so reached. But where such a minimum seemed deep enough to raise the barrier, and its way in lay within about 30 kJ/mol of that top, ωB97M-V at 25 °C settles it for all methods. Every method's barrier is along the path that is lowest by ωB97M-V, which needn't be its own lowest. Rates are Eyring's, with no tunnelling or recrossing. The continuum is that of pure water at 25 °C at every temperature, which is a rough stand-in for a hot or concentrated bath, and its own entropy is counted in the energy. Bringing molecules together costs a gas's entropy here, so a barrier from the separate reactants probably grows too fast with temperature, by roughly 15 kJ/mol in 100 K, and these rates give no reliable activation energy."}, "known_errors": "These calculations missed their check against measurements, in every method. On 31 measured rates of molecules in water, ωB97M-V's barriers are 13 kJ/mol (17%) off on average, which is over a hundredfold in rate. It orders 49 of 53 clearly different pairs of molecules' rates rightly, but its differences are about as far off as the measured ones are large. Against 19 etch rates of Si, Ge and their compounds, each taken as one site's barrier, it's 27 kJ/mol (30%) off, and orders only 16 of 21 clear pairs rightly, so it doesn't predict selectivities. Its 22 activation energies are 30 kJ/mol (51%) too low on average. No molecule tested an oxidation, fluoride's attack on Si, or any bond of Si or Ge but Si–O, and nothing tested HfO₂, ZrO₂, a low-k film or any III–V compound but AlN. For Si–N bonds, ωB97M-V's barriers are 38 kJ/mol (40%) too low on average against six etch rates of silicon nitride, and they wrongly make it faster than silica in dilute HF. Water's own path also runs in such a bath, so a barrier above water's doesn't mean that this etchant slows the step. In our own tests, three new searches in place of the one, with an earlier and less thorough way of following them up, moved 102 barriers by 4 kJ/mol (6%) on average, 13 of them by over 10, and by at most 26. Converging and vibrating the structures again in a triple-zeta basis on every atom moved 21 smaller cases' barriers by 1.2 kJ/mol (1.4%) on average, and by at most 4. The forces leave out the grid's response. Adding it, on a finer grid, moved 34 structures' free energies by 0.3 kJ/mol on average (0.4% of a typical barrier), and by at most 3.", "separate_reactants": {"about": "The zero of every level is the cluster alone at 1 mol/L, and the etchant together with its waters at 1 mol/L, each in the continuum. The etchant's waters are arranged as in a further search, for forms with fewer hydrogen bonds, whose softer vibrations lower the free energy. ", "cluster": {"centre": "Si2", "centre's_charge": 1.9, "centre's_neighbours": [{"atoms": "Si2–N5", "group": "N(Si)(Si), which leaves", "length_ang": 1.715, "bond_order": 0.74, "charge": -1.35, "hydrogen_bonds_accepted": 0}, {"atoms": "Si2–O1", "group": "OH", "length_ang": 1.641, "bond_order": 0.75, "charge": -0.9, "hydrogen_bonds_accepted": 0, "angle_from_the_leaving_atom": 103}, {"atoms": "Si2–O3", "group": "OH", "length_ang": 1.64, "bond_order": 0.75, "charge": -0.91, "hydrogen_bonds_accepted": 0, "angle_from_the_leaving_atom": 114}, {"atoms": "Si2–O4", "group": "OH", "length_ang": 1.64, "bond_order": 0.75, "charge": -0.91, "hydrogen_bonds_accepted": 0, "angle_from_the_leaving_atom": 114}], "highest_filled_eV": -9.952, "lowest_empty_eV": 0.668}, "etchant_with_its_waters": {"molecules": "NH₄⁺ + 4 H₂O", "highest_filled_eV": -11.827, "imaginary_modes_counted_as_real_per_cm": ["42i", "26i", "24i"]}}, "mechanism": "associative: the centre takes a new group, and the bond breaks afterwards", "lowest_path_found": [{"point": "the reactants' complex", "molecules": "Si₃H₉NO₃ + NH₄⁺ + 4 H₂O", "free_energy_at_25_C_kJ_per_mol": {"ωB97M-V": 27.3, "PBE0-D3(BJ)": 20.1, "r²SCAN-D4": 16.6, "LC-ωPBE-D3(BJ)": 32.1, "ωB97M-V in C-PCM": 25.0}, "energy_without_thermal_terms_by_ωB97M-V_kJ_per_mol": -68.3, "centre": "Si2", "centre's_charge": 1.87, "centre's_neighbours": [{"atoms": "Si2–N5", "group": "N(Si)(Si), which leaves", "length_ang": 1.717, "bond_order": 0.74, "charge": -1.34, "hydrogen_bonds_accepted": 0}, {"atoms": "Si2–O1", "group": "OH", "length_ang": 1.65, "bond_order": 0.72, "charge": -0.91, "hydrogen_bonds_accepted": 1, "angle_from_the_leaving_atom": 113}, {"atoms": "Si2–O3", "group": "OH", "length_ang": 1.635, "bond_order": 0.76, "charge": -0.92, "hydrogen_bonds_accepted": 0, "angle_from_the_leaving_atom": 106}, {"atoms": "Si2–O4", "group": "OH", "length_ang": 1.637, "bond_order": 0.77, "charge": -0.93, "hydrogen_bonds_accepted": 0, "angle_from_the_leaving_atom": 109}]}, {"point": "saddle 1", "what": "Between the two ends of its descents, Si2–O8 forms and H27 moves from N9 to O3.", "unstable_mode_per_cm": "742i", "that_mode_mostly_changes": ["N9–H27", "O3–H27"], "free_energy_at_25_C_kJ_per_mol": {"ωB97M-V": 107.6, "PBE0-D3(BJ)": 102.1, "r²SCAN-D4": 89.5, "LC-ωPBE-D3(BJ)": 108.2, "ωB97M-V in C-PCM": 110.5}, "energy_without_thermal_terms_by_ωB97M-V_kJ_per_mol": 17.4, "centre": "Si2", "centre's_charge": 1.83, "centre's_neighbours": [{"atoms": "Si2–N5", "group": "NH(Si)(Si), which leaves", "length_ang": 1.97, "bond_order": 0.42, "charge": -1.09, "hydrogen_bonds_accepted": 0}, {"atoms": "Si2–O1", "group": "OH", "length_ang": 1.64, "bond_order": 0.75, "charge": -0.92, "hydrogen_bonds_accepted": 0, "angle_from_the_leaving_atom": 89}, {"atoms": "Si2–O3", "group": "OH", "length_ang": 1.614, "bond_order": 0.81, "charge": -0.97, "hydrogen_bonds_accepted": 1, "angle_from_the_leaving_atom": 94}, {"atoms": "Si2–O4", "group": "OH", "length_ang": 1.656, "bond_order": 0.73, "charge": -0.91, "hydrogen_bonds_accepted": 0, "angle_from_the_leaving_atom": 89}, {"atoms": "Si2–O8", "group": "OH₂", "length_ang": 2.014, "bond_order": 0.34, "charge": -0.7, "hydrogen_bonds_accepted": 0, "angle_from_the_leaving_atom": 176}], "other_changing_bonds": [{"atoms": "O3–H27", "length_ang": 1.178, "bond_order": 0.45}, {"atoms": "N9–H27", "length_ang": 1.322, "bond_order": 0.41}]}, {"point": "intermediate 1", "what": "an adduct", "molecules": "Si₃H₁₂NO₄⁺ + NH₃ + 3 H₂O", "free_energy_at_25_C_kJ_per_mol": {"ωB97M-V": 101.1, "PBE0-D3(BJ)": 98.5, "r²SCAN-D4": 89.5, "LC-ωPBE-D3(BJ)": 102.3, "ωB97M-V in C-PCM": 100.8}, "energy_without_thermal_terms_by_ωB97M-V_kJ_per_mol": 9.0, "centre": "Si2", "centre's_charge": 1.85, "centre's_neighbours": [{"atoms": "Si2–N5", "group": "NH(Si)(Si), which leaves", "length_ang": 1.986, "bond_order": 0.41, "charge": -1.09, "hydrogen_bonds_accepted": 0}, {"atoms": "Si2–O1", "group": "OH", "length_ang": 1.656, "bond_order": 0.73, "charge": -0.91, "hydrogen_bonds_accepted": 0, "angle_from_the_leaving_atom": 87}, {"atoms": "Si2–O3", "group": "OH", "length_ang": 1.64, "bond_order": 0.73, "charge": -0.91, "hydrogen_bonds_accepted": 1, "angle_from_the_leaving_atom": 90}, {"atoms": "Si2–O4", "group": "OH", "length_ang": 1.649, "bond_order": 0.73, "charge": -0.9, "hydrogen_bonds_accepted": 0, "angle_from_the_leaving_atom": 88}, {"atoms": "Si2–O8", "group": "OH₂", "length_ang": 1.893, "bond_order": 0.43, "charge": -0.71, "hydrogen_bonds_accepted": 0, "angle_from_the_leaving_atom": 176}], "imaginary_modes_counted_as_real_per_cm": ["30i"]}, {"point": "saddle 2", "what": "Between the two ends of its descents, Si2–N5 breaks, H29 moves from O10 to N9 and H31 moves from O11 to O10.", "unstable_mode_per_cm": "777i", "that_mode_mostly_changes": ["O11–H31", "O10–H31"], "free_energy_at_25_C_kJ_per_mol": {"ωB97M-V": 94.0, "PBE0-D3(BJ)": 87.4, "r²SCAN-D4": 75.2, "LC-ωPBE-D3(BJ)": 91.4, "ωB97M-V in C-PCM": 99.9}, "energy_without_thermal_terms_by_ωB97M-V_kJ_per_mol": 11.6, "note": "By ωB97M-V, with the thermal terms, it lies under a neighbouring minimum, and so is no barrier from that side.", "centre": "Si2", "centre's_charge": 1.85, "centre's_neighbours": [{"atoms": "Si2–N5", "group": "NH(Si)(Si), which leaves", "length_ang": 2.036, "bond_order": 0.38, "charge": -1.1, "hydrogen_bonds_accepted": 0}, {"atoms": "Si2–O1", "group": "OH", "length_ang": 1.654, "bond_order": 0.72, "charge": -0.91, "hydrogen_bonds_accepted": 0, "angle_from_the_leaving_atom": 85}, {"atoms": "Si2–O3", "group": "OH", "length_ang": 1.662, "bond_order": 0.71, "charge": -0.89, "hydrogen_bonds_accepted": 0, "angle_from_the_leaving_atom": 86}, {"atoms": "Si2–O4", "group": "OH", "length_ang": 1.663, "bond_order": 0.71, "charge": -0.91, "hydrogen_bonds_accepted": 0, "angle_from_the_leaving_atom": 86}, {"atoms": "Si2–O11", "group": "OH₂", "length_ang": 1.789, "bond_order": 0.53, "charge": -0.79, "hydrogen_bonds_accepted": 0, "angle_from_the_leaving_atom": 178}], "other_changing_bonds": [{"atoms": "N9–H29", "length_ang": 1.487, "bond_order": 0.29}, {"atoms": "O10–H29", "length_ang": 1.085, "bond_order": 0.57}, {"atoms": "O10–H31", "length_ang": 1.215, "bond_order": 0.42}, {"atoms": "O11–H31", "length_ang": 1.204, "bond_order": 0.42}], "other_imaginary_modes_counted_as_real_per_cm": ["5i"]}, {"point": "the products' complex", "molecules": "SiH₄O₄ + Si₂H₇N + NH₄⁺ + 3 H₂O", "free_energy_at_25_C_kJ_per_mol": {"ωB97M-V": 8.7, "PBE0-D3(BJ)": 1.6, "r²SCAN-D4": -5.5, "LC-ωPBE-D3(BJ)": 12.7, "ωB97M-V in C-PCM": 10.7}, "energy_without_thermal_terms_by_ωB97M-V_kJ_per_mol": -79.8, "centre": "Si2", "centre's_charge": 1.93, "centre's_neighbours": [{"atoms": "Si2–N5", "group": "NH(Si)(Si), which leaves", "length_ang": 3.71, "bond_order": 0, "charge": -1.18, "hydrogen_bonds_accepted": 1}, {"atoms": "Si2–O1", "group": "OH", "length_ang": 1.637, "bond_order": 0.75, "charge": -0.94, "hydrogen_bonds_accepted": 0}, {"atoms": "Si2–O3", "group": "OH", "length_ang": 1.651, "bond_order": 0.71, "charge": -0.9, "hydrogen_bonds_accepted": 1}, {"atoms": "Si2–O4", "group": "OH", "length_ang": 1.63, "bond_order": 0.77, "charge": -0.93, "hydrogen_bonds_accepted": 0}, {"atoms": "Si2–O11", "group": "OH", "length_ang": 1.628, "bond_order": 0.77, "charge": -0.94, "hydrogen_bonds_accepted": 0}]}], "barrier": {"at_25_C_kJ_per_mol": {"ωB97M-V": 107.6, "PBE0-D3(BJ)": 102.1, "r²SCAN-D4": 89.5, "LC-ωPBE-D3(BJ)": 108.2, "ωB97M-V in C-PCM": 110.5}, "range_over_the_methods_kJ_per_mol": 21.0, "that_range_as_percent_of_ωB97M-V's_barrier": 20, "by_ωB97M-V_it_runs": "from the separate reactants to saddle 1", "its_parts_by_ωB97M-V_kJ_per_mol": {"energy_in_a_vacuum": -17.3, "the_continuum": 34.7, "zero_point_energy": 16.1, "thermal_enthalpy": -14.8, "minus_T_times_entropy": 88.9}, "the_same_rise_by_the_structures'_B3LYP-D4_kJ_per_mol": 110.1}, "rates": [{"celsius": 25, "barrier_by_ωB97M-V_kJ_per_mol": 107.6, "log10_of_the_rate_per_second_with_1_mol_per_L_of_etchant": {"ωB97M-V": -6.1, "PBE0-D3(BJ)": -5.1, "r²SCAN-D4": -2.9, "LC-ωPBE-D3(BJ)": -6.2, "ωB97M-V in C-PCM": -6.6}, "log10_of_the_dilute_rate_constant_from_the_separate_reactants_by_ωB97M-V_L_per_mol_s": -6.1}, {"celsius": 80, "barrier_by_ωB97M-V_kJ_per_mol": 123.2, "log10_of_the_rate_per_second_with_1_mol_per_L_of_etchant": {"ωB97M-V": -5.4, "PBE0-D3(BJ)": -4.5, "r²SCAN-D4": -2.7, "LC-ωPBE-D3(BJ)": -5.5, "ωB97M-V in C-PCM": -5.8}}], "net_reaction": {"about": "That bond's reaction with the neutral reagent, between separate molecules in the continuum with no explicit water, each at 1 mol/L but for water, which is pure. Against eight measured equilibria, ωB97M-V's net reactions are 28 kJ/mol (109%) too favourable for the four in which HF replaces a borate's OH, and 6 (47%) off on average for the rest.", "smiles": "O + O[Si](O)(O)N([SiH3])[SiH3] >> O[Si](O)(O)O + [SiH3]N[SiH3]", "free_energy_at_25_C_kJ_per_mol": {"ωB97M-V": -39.7, "PBE0-D3(BJ)": -37.3, "r²SCAN-D4": -43.1, "LC-ωPBE-D3(BJ)": -34.2, "CCSD(T)": -39.4, "ωB97M-V in C-PCM": -42.1}, "energy_without_thermal_terms_by_ωB97M-V_kJ_per_mol": -20.1}, "other_saddles_or_held_points": {"about": "These are the structures' own B3LYP-D4 energies, with no thermal terms, above the reactants' complex. None is on the paths above.", "list": [{"between": ["the reactants' complex", "an adduct"], "is_a_saddle": true, "energy_kJ_per_mol": 96.5, "changing_bonds_ang": ["Si–O 2.23"]}, {"between": ["the reactants' complex", "the products' complex"], "is_a_saddle": true, "energy_kJ_per_mol": 100.3, "changing_bonds_ang": ["Si–N 2.31", "Si–O 1.89", "O–H 1.03", "O–H 1.53"]}, {"between": ["intermediate 1", "an adduct"], "is_a_saddle": true, "energy_kJ_per_mol": 101.4, "changing_bonds_ang": ["O–H 1.20", "N–H 1.29"]}]}, "starts_in_the_search": 9767, "series": ["Si–N(SiH₃)₂, with NH₂ or OH on the centre, in which what changes is the number of OH groups on the centre", "Si(OH)₃ bound to N, in which what changes is the group that leaves", "Si(OH)₃ bound to SiH₃ through a bridge, in which what changes is the bridge", "Si(OH)₃–N(SiH₃)₂ with each etchant"], "structures_ang": {"the separate cluster": ["O 1.370 1.654 0.759", "Si 0.498 1.068 -0.501", "O 1.405 0.837 -1.848", "O -0.605 2.141 -1.068", "N -0.192 -0.372 0.126", "Si 0.093 -0.876 1.779", "Si -1.209 -1.384 -0.876", "H 1.863 2.482 0.658", "H 2.133 0.199 -1.802", "H -1.312 2.427 -0.471", "H 1.529 -1.132 2.041", "H -0.408 0.120 2.756", "H -0.659 -2.144 1.958", "H -0.630 -2.744 -1.007", "H -2.565 -1.513 -0.288", "H -1.310 -0.761 -2.216"], "the reactants' complex": ["O -0.683 -0.098 0.941", "Si -0.216 -1.115 -0.271", "O 0.046 -0.278 -1.652", "O 1.120 -1.884 0.279", "N -1.421 -2.277 -0.656", "Si -2.004 -2.458 -2.294", "Si -2.096 -3.306 0.584", "O -1.920 2.218 0.193", "N 1.376 1.320 2.285", "O 2.012 1.561 -1.318", "O 3.170 -0.074 0.556", "O 0.645 3.263 0.309", "H -1.227 0.686 0.685", "H 0.757 0.413 -1.634", "H 1.918 -1.324 0.440", "H -2.683 -1.234 -2.783", "H -2.990 -3.568 -2.266", "H -0.914 -2.809 -3.235", "H -3.558 -3.086 0.725", "H -1.879 -4.738 0.260", "H -1.430 -2.991 1.869", "H -2.335 2.195 -0.685", "H -2.597 2.588 0.783", "H 1.449 1.476 3.294", "H 0.565 0.712 2.051", "H 1.236 2.215 1.778", "H 2.229 0.859 1.917", "H 2.420 1.990 -2.086", "H 1.571 2.279 -0.797", "H 2.962 0.531 -0.196", "H 4.106 -0.311 0.471", "H 0.679 4.228 0.219", "H -0.307 3.015 0.236"], "saddle 1": ["O 0.954 -1.436 -0.109", "Si -0.192 -0.614 0.729", "O -0.911 0.663 0.054", "O -0.557 -1.078 2.276", "N -1.542 -1.890 0.073", "Si -0.964 -3.608 0.019", "Si -2.272 -1.318 -1.488", "O 1.192 0.617 1.519", "N -1.149 2.870 1.203", "O 3.456 -0.465 -0.515", "O 2.340 2.069 -0.351", "O 0.288 1.857 -2.067", "H 1.876 -1.086 -0.213", "H -1.983 3.371 0.885", "H -0.118 -0.609 3.000", "H -0.057 -3.866 1.151", "H -2.174 -4.454 0.128", "H -0.320 -3.813 -1.291", "H -1.191 -0.867 -2.377", "H -2.925 -2.513 -2.078", "H -3.289 -0.292 -1.204", "H 1.914 0.201 2.020", "H 1.632 1.241 0.861", "H -2.293 -1.845 0.777", "H -0.338 3.464 1.007", "H -1.218 2.770 2.220", "H -1.024 1.694 0.612", "H 3.773 -0.703 -1.400", "H 3.249 0.494 -0.564", "H 1.637 2.147 -1.051", "H 2.670 2.964 -0.176", "H -0.234 1.390 -1.363", "H -0.230 2.645 -2.288"], "intermediate 1": ["O 1.070 -1.524 -1.348", "Si 0.199 -0.764 -0.162", "O -0.557 0.636 -0.563", "O -0.037 -1.420 1.332", "N -1.377 -1.801 -0.782", "Si -2.913 -0.871 -0.522", "Si -1.428 -3.498 -0.149", "O 1.771 0.106 0.434", "N -0.249 2.749 0.963", "O 1.629 0.037 3.079", "O 2.588 2.093 -1.002", "O 0.509 1.917 -2.760", "H 2.024 -1.361 -1.347", "H 0.698 2.807 1.343", "H 0.494 -1.091 2.084", "H -3.102 0.083 -1.627", "H -3.997 -1.885 -0.561", "H -2.883 -0.252 0.813", "H -2.141 -3.466 1.142", "H -2.197 -4.290 -1.136", "H -0.057 -4.023 -0.027", "H 1.860 0.273 1.409", "H 2.124 0.901 -0.099", "H -1.245 -1.866 -1.802", "H -0.890 2.751 1.760", "H -0.415 3.618 0.450", "H -0.423 1.470 0.047", "H 2.374 -0.294 3.606", "H 1.230 0.750 3.603", "H 3.429 1.905 -1.445", "H 1.908 2.129 -1.725", "H -0.012 1.449 -2.065", "H 0.016 2.732 -2.943"], "saddle 2": ["O -0.313 -0.570 0.501", "Si -0.798 0.632 -0.526", "O -2.197 1.463 -0.184", "O -0.135 0.744 -2.047", "N -2.017 -0.786 -1.330", "Si -1.168 -2.370 -1.523", "Si -3.605 -0.927 -0.477", "O 0.226 2.205 2.790", "N 2.969 -0.810 -0.753", "O 2.649 1.700 -0.302", "O 0.278 1.903 0.130", "O 1.610 -0.173 2.458", "H 0.401 -0.392 1.153", "H -2.098 2.327 0.240", "H 0.549 1.417 -2.172", "H -1.387 -3.151 -0.291", "H 0.260 -2.169 -1.819", "H -1.822 -3.055 -2.663", "H -3.381 -0.873 0.977", "H -4.143 -2.266 -0.830", "H -4.526 0.109 -0.976", "H -0.637 2.061 3.207", "H 0.706 1.352 2.889", "H 3.712 -1.248 -0.204", "H -2.219 -0.429 -2.274", "H 2.098 -1.297 -0.528", "H 3.172 -0.997 -1.738", "H 3.150 1.950 0.490", "H 2.828 0.644 -0.475", "H 0.173 2.095 1.103", "H 1.463 1.821 -0.065", "H 2.513 -0.016 2.138", "H 1.689 -0.894 3.103"], "the products' complex": ["O -0.771 0.221 1.917", "Si -0.607 1.507 0.918", "O 0.009 1.001 -0.528", "O -2.013 2.270 0.600", "N 2.259 -0.627 -0.081", "Si 3.285 -0.411 -1.474", "Si 1.575 -2.154 0.427", "O 2.804 1.477 2.033", "N -1.845 0.336 -2.517", "O -2.527 -1.670 0.980", "O 0.351 2.600 1.650", "O -3.740 0.384 -0.412", "H -1.364 -0.513 1.626", "H 0.799 0.400 -0.468", "H -2.744 1.705 0.252", "H 4.680 -0.871 -1.243", "H 3.315 1.026 -1.836", "H 2.702 -1.206 -2.583", "H 1.492 -2.171 1.904", "H 2.419 -3.284 -0.042", "H 0.220 -2.335 -0.151", "H 3.575 2.017 1.797", "H 2.976 1.182 2.941", "H -1.692 -0.582 -2.949", "H 2.521 -0.015 0.708", "H -1.946 1.043 -3.252", "H -1.042 0.577 -1.891", "H -2.997 -2.200 1.643", "H -2.701 0.312 -1.922", "H 1.272 2.295 1.847", "H -2.071 -2.314 0.413", "H -3.483 -0.422 0.096", "H -4.708 0.421 -0.400"]}, "run_times": ["search by a learned potential (OrbMol-v2) plus a model of solvation (33 atoms): 864 s on 32 vCPUs (Intel Xeon).", "convergence of saddles, with the descents to their ends, by B3LYP-D4 in C-PCM water, in PySCF, 5 runs (33 atoms): 766 to 1,462 s each on 16 vCPUs (AMD EPYC, Intel Xeon).", "relaxation of the lowest candidates by B3LYP-D4 in C-PCM water, in PySCF, 3 runs (33 atoms): 426 to 602 s each on 16 vCPUs (AMD EPYC, Intel Xeon).", "vibrations by B3LYP-D4 in C-PCM water, in PySCF, 5 runs (33 atoms): 671 to 1,290 s each on 32 vCPUs (AMD EPYC).", "def2-TZVPD single points in PySCF, in four functionals in SMD water, and in ωB97M-V also in C-PCM and a vacuum, 8 runs (33 atoms): 749 to 888 s each on 8 vCPUs (AMD EPYC, Intel Xeon).", "search by a learned potential (OrbMol-v2) plus a model of solvation, 2 runs (16 to 17 atoms): 198 to 461 s each on 16 vCPUs (AMD EPYC, Intel Xeon).", "relaxation of the lowest candidates by B3LYP-D4 in C-PCM water, in PySCF, 5 runs (3 to 17 atoms): 17 to 279 s each on 4 vCPUs (AMD EPYC, Intel Xeon).", "vibrations by B3LYP-D4 in C-PCM water, in PySCF (16 atoms): 222 s on 16 vCPUs (Intel Xeon).", "vibrations by B3LYP-D4 in C-PCM water, in PySCF, 4 runs (3 to 17 atoms): 7 to 412 s each on 4 vCPUs (AMD EPYC).", "search by a learned potential (OrbMol-v2) plus a model of solvation, 3 runs (3 to 10 atoms): 10 to 208 s each on 4 vCPUs (AMD EPYC).", "def2-TZVPD single points in PySCF, in four functionals in SMD water, and in ωB97M-V also in C-PCM and a vacuum, 5 runs (3 to 17 atoms): 18 to 285 s each on 4 vCPUs (AMD EPYC, Intel Xeon)."]}